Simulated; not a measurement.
{"formula": "Ag2Sc2US6", "space_group": "C2/m", "property": "altermagnetism and spin splitting", "method": {"name": "r²SCAN", "program": "dft", "known_error": "Its classing of a given order agreed with a second analysis for all 137 antiferromagnets in our tests, so it is as sure as the calculated order and structure."}, "notes": ["These values belong to the calculated collinear order, which may well not be the real one, and another order would have others.", "The values leave out spin–orbit coupling.", "The remaining notes are on the crystal's structure and ground state.", "A partly filled 5f shell has several states in r²SCAN, and a calculation can end in one that is up to 0.1 eV per atom above the lowest, with another gap and another ranking of the magnetic orders. An order of the 5f electrons can distort a crystal far more here than it really does: in our tests it strained a cubic one by 3.5%.", "The moments on uranium are the spins alone, without the orbital moment, which opposes the spin and is usually as large or larger. The real moments on uranium, and their order, may be quite different, or they may vanish.", "r²SCAN puts the filled 5f levels of uranium too high and the empty ones too low, so the real gap may be much wider than r²SCAN's.", "r²SCAN can choose the wrong magnetic order, or give one to a crystal that really has none."], "values": {"is_altermagnet": false, "largest_spin_moment_within_a_sphere_μB": 1.89}, "structure": {"cell": {"a": 6.728, "b": 11.523, "c": 6.537, "beta": 86.09}, "sites": [["Ag", "4i", -0.225, 0, 0.0499], ["Sc", "4h", 0, 0.3301, 0.5], ["U", "2c", 0, 0, 0.5], ["S", "4i", 0.3651, 0, 0.2875], ["S", "8j", 0.1608, 0.1718, 0.7171]], "relaxed_in": "r²SCAN", "starting_structure": "a calculated one from the Alexandria database"}, "ground_state": {"method": "r²SCAN", "program": "dft", "energy_above_hull_meV_per_atom": 21, "magnetic_order": "antiferromagnetic"}, "notes_on_the_results": {"notes": ["In the calculated order, spins are parallel out to 6.54 Å, and opposed in half of the U–U pairs at 6.67 Å and in all at 6.73 Å. The real crystal's pattern can be another.", "It isn't an altermagnet, since a translation takes one spin's atoms to the other's, which makes the two spins' bands the same at every k-point. None of the orders that were searched is one."]}}